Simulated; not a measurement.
{"formula": "Sr2SnS4", "space_group": "P2_1/m", "property": "refractive index and optical absorption", "method": {"name": "r²SCAN+rVV10 by independent particles, moved to HSE06's gap, without excitons, local fields, phonons or spin–orbit coupling", "program": "dft", "known_error": "In our tests on 54 crystals with direct gaps over 1.2 eV, it missed the refractive index measured below the gap by 3% on average, while Abbe numbers were about a quarter too high, and absorption near the edge was often only half the measured."}, "notes": ["The onsets share the error of HSE06's gap. In our tests on 150 semiconductors to which it gave 1 to 4 eV, HSE06 missed the measured gap by 0.3 eV on average, and was up to about 1 eV too narrow in ionic ones.", "The remaining notes are on the crystal's structure and ground state.", "The gap in r²SCAN+rVV10 is typically 20 to 30% too narrow, by our tests."], "caution": "The crystal's structure or ground state is in some doubt; see the notes after the results.", "structure": {"cell": {"a": 6.954, "b": 6.863, "c": 8.199, "beta": 107.72}, "sites": [["Sr", "2e", 0.2196, 0.25, 0.057], ["Sr", "2e", 0.2487, 0.25, 0.56], ["Sn", "2e", 0.7584, 0.25, 0.1932], ["S", "2e", 0.5654, 0.25, 0.3858], ["S", "2e", 0.5648, 0.25, 0.9003], ["S", "4f", 0.0013, 0.0097, 0.7444]], "relaxed_in": "r²SCAN+rVV10", "starting_structure": "a calculated one from the Alexandria database"}, "values": {"refractive_index_at_long_wavelengths": 2.21, "electronic_permittivity": 4.87, "refractive_index_at_589_nm": 2.3, "refractive_index_at_589_nm_by_polarisation": {"along b": 2.28, "at 3° from a": 2.31, "nearly perpendicular to the ab plane": 2.33}, "birefringence_at_long_wavelengths": 0.053, "birefringence_at_589_nm": 0.046, "abbe_number": 16, "onset_of_direct_absorption_at_1_per_μm_eV": 3.2, "onset_above_band_gap_eV": 0.05, "onset_of_direct_absorption_at_10_per_μm_eV": 3.91, "direct_absorption_at_589_nm_per_μm": 0, "efficiency_of_an_ideal_solar_cell_0.5_μm_thick_by_direct_absorption_percent": 2.7}, "ground_state": {"method": "r²SCAN+rVV10", "program": "dft", "energy_above_hull_meV_per_atom": 54, "magnetic_order": "none"}, "notes_on_the_results": {"notes": ["Every transition is moved up by 0.59 eV, which makes the least direct gap 3.14 eV, as in HSE06. That is also its band gap.", "The transition across r²SCAN+rVV10's least direct gap, at Γ, is allowed: its Kane energy 2|p|²/m is 1.85 eV, as a mean over polarisations.", "Some polarisation reaches 1 per μm at 3.15 eV, and at 3.75 eV all of them do, a spread of 0.60 eV. The first polarisation lies along b and the last at 29° from c, 90° apart.", "Up to 10 eV, the mean ε₂, smoothed by 0.1 eV, has peaks of 2.9 at 4.7 eV, 8.1 at 5.9 eV and 10 at 7.1 eV.", "Sunlight (AM1.5G) offers 1.2 mA/cm² above the band gap of 3.14 eV, of which a film 500 nm thick on a mirror, with no reflection at its front, absorbs 1.0. With only the radiative loss of a perfect absorber with that gap, a film's efficiency would be 2.7%.", "The remaining notes are on the crystal's structure and ground state.", "Another structure of this formula, a measured one (COD 1536641) in space group Ama2, lies 34 meV per atom below the crystal."]}, "run_times": {"this_property": ["HSE06 single point with band energies (14 atoms, 24 k-points, bands at 4 k-points): 32 s on 16 vCPUs (Intel Xeon).", "r²SCAN+rVV10 single point with independent-particle optics (14 atoms, 48 k-points, 12-point k-mesh for the optics, 146 bands, k·p interpolation between the k-points): 2.1 min on 4 vCPUs (Intel Xeon).", "r²SCAN+rVV10 single point with independent-particle optics (14 atoms, 48 k-points, 1 k-point for the optics, 50 empty bands): 60 s on 4 vCPUs (Intel Xeon).", "Together these used 21 vCPU-minutes."]}}